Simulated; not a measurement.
{"formula": "Na2CeCo3F12", "space_group": "R-3m", "property": "Bader charges", "method": {"name": "r²SCAN+U (U = 1 eV on Ce and 2.3 eV on Co), with Bader's analysis of the density", "program": "our DFT code", "known_error": "In our tests on over 100 crystals, our DFT code's and VASP's mean charges of an element differed by 0.01 e in the median, and by about 0.3 e at most, in perchlorates, where our DFT code's match a calculation with all the electrons."}, "notes": ["A Bader charge is not an oxidation state: in a salt it's usually smaller, and in an alloy it also counts how the atoms share the space.", "Our own script averages the atoms' charges, and gives any maximum of the density on a bond between two like atoms of a non-metal or metalloid to those atoms.", "The remaining notes are on the crystal's structure and ground state.", "A non-collinear magnetic order, of which none was calculated, may be lower.", "In our tests on five chlorides and bromides, the gap in r²SCAN with a U was up to 1.5 eV too narrow. We have tested no fluoride, whose gap may be several eV too narrow.", "r²SCAN+U can choose the wrong magnetic order, or give one to a crystal that really has none."], "caution": "The crystal's structure or ground state is in some doubt; see the notes after the results.", "values": {"mean_charges_e": {"Na": 0.93, "Ce": 2.65, "Co": 1.53, "F": -0.76}, "mean_basin_volumes_Å3": {"Na": 9.4, "Ce": 16.0, "Co": 11.0, "F": 15.3}}, "structure": {"cell": {"a": 6.848, "c": 21.109}, "sites": [["Na", "6c", 0, 0, 0.423], ["Ce", "3a", 0, 0, 0], ["Co", "9d", 0.5, 0, 0.5], ["F", "18h", 0.1363, 0.8637, 0.1993], ["F", "18h", 0.141, 0.859, 0.0651]], "relaxed_in": "r²SCAN+U (U = 1 eV on Ce and 2.3 eV on Co)", "starting_structure": "a calculated one from the Alexandria database"}, "ground_state": {"method": "r²SCAN+U", "program": "our DFT code", "energy_above_hull_meV_per_atom": 176, "magnetic_order": "ferrimagnetic", "kind_of_order_is_decided_in_this_method": false}, "notes_on_the_results": {"notes": ["The basins leave out 12% of the cell, where the density is under 0.001 electrons per bohr³.", "The remaining notes are on the crystal's structure and ground state.", "The magnetic order is undecided, since the lowest states are too close to rank with confidence.", "The gap depends on the order: in r²SCAN+U and on the same k-points, another state, with opposed spins and no net moment, has a gap that is 0.07 eV wider."]}, "run_times": {"this_property": ["Our DFT code, r²SCAN+U single point with Bader charges (18 atoms, 200 k-points, spin-polarised): 1.8 min on 16 vCPUs (Intel Xeon)."]}}